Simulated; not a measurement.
{"formula": "HfZr6Zn", "space_group": "Pm-3", "property": "relaxed structure and formation energy", "method": {"name": "r²SCAN", "program": "dft", "known_error": "On alloys and other crystals with few anions or none in our tests, it missed measured formation enthalpies by 0.05 eV per atom and volumes by 1.5% on average. Its competing phases and elements may have used any of our builds. Put on one zero, their energies agreed within 0.13 meV per atom in nine of ten, but about one magnetic run in fifty ended in another state."}, "notes": ["A learned potential took the relaxation's first steps, and DFT finished it. No distortion of lower symmetry was looked for, except any that an order of spins or orbitals brings, so the crystal may be unstable against one.", "The values with spin–orbit coupling rest on a further run, with no atom moved. All the others leave it out.", "The hull is built from a list of measured and predicted phases of these elements, in the same method. Most of those were relaxed by a learned potential and then loosely by DFT, which in a few left the potential's cell as it was.", "In our tests the cohesive energies of 22 transition metals missed by 0.4 eV per atom on average, and a compound carries its elements' errors in proportion.", "The states at the Fermi level are averaged over about 0.1 eV.", "The formation energy is relative to hcp Hf, ω-Zr (lower in r²SCAN than its usual form) and hcp Zn.", "Our list of phases has no other structure of this formula, so none was compared."], "values": {"formation_energy_eV_per_atom": 0.025, "energy_above_hull_meV_per_atom": 117, "cohesive_energy_eV_per_atom": 5.22, "band_gap_eV": 0.0, "states_at_fermi_level_per_eV_per_atom": 1.37, "unenhanced_sommerfeld_coefficient_mJ_per_K2_per_mol_of_atoms": 3.24, "density_g_per_cm3": 7.51, "volume_Å3_per_atom": 21.88, "magnetic_order": "none", "formation_energy_with_spin_orbit_eV_per_atom": 0.022, "band_gap_with_spin_orbit_eV": 0.0, "states_at_fermi_level_with_spin_orbit_per_eV_per_atom": 1.36, "dimensions_of_bonding": 3, "is_polar": false, "nearest_neighbours_Å": {"Zr–Zr": 2.74, "Zr–Zn": 3.11, "Hf–Zr": 3.14}, "neighbours": {"Hf": "12 Zr at 3.14 Å [icosahedron]", "Zr": "10 Zr (1 at 2.74, 1 at 2.85 and 8 at 3.43 Å), 2 Zn at 3.11 Å and 2 Hf at 3.14 Å", "Zn": "12 Zr at 3.11 Å [icosahedron]"}, "lowest_mixture_of_other_formulas": [{"formula": "HfZr2", "space_group": "P6/mmm", "share_of_atoms": 0.375, "formation_energy_eV_per_atom": -0.03, "structure_is_from": "OQMD"}, {"formula": "Zr", "share_of_atoms": 0.375}, {"formula": "ZrZn", "space_group": "Pm-3m", "share_of_atoms": 0.25, "formation_energy_eV_per_atom": -0.322, "structure_is_from": "the Materials Project"}], "energy_above_that_mixture_meV_per_atom": 117}, "structure": {"cell": {"a": 5.594}, "sites": [["Hf", "1a", 0, 0, 0], ["Zr", "6f", 0.2551, 0, 0.5], ["Zn", "1b", 0.5, 0.5, 0.5]], "relaxed_in": "r²SCAN", "before_relaxation": {"source": "a calculated one from the Alexandria database", "space_group": "Pm-3", "cell": {"a": 5.607}, "sites": [["Hf", "1a", 0, 0, 0], ["Zr", "6f", 0.2535, 0, 0.5], ["Zn", "1b", 0.5, 0.5, 0.5]]}}, "notes_on_the_results": {"notes": ["No lower state came from starting with parallel or opposed spins."]}, "run_times": {"relaxation_and_ground_state": ["The learned potential PET-MAD, first guess at the structure, which DFT may not use (8 atoms): 11 s on 4 vCPUs (AMD EPYC).", "r²SCAN single point, 8 runs (8 atoms): from 10 s (250 k-points, light settings) to 58 s (250 k-points, spin-polarised, light settings) on 4 vCPUs (Intel Xeon), summing to 3.1 min.", "r²SCAN single point, 2 runs (16 atoms, 5×5×5 k-mesh, spin-polarised, light settings): 17 to 42 s each on 16 vCPUs (Intel Xeon).", "r²SCAN relaxation (8 atoms, 250 k-points, 5 steps): 19 s on 4 vCPUs (Intel Xeon).", "r²SCAN single point with band energies (8 atoms, 250 k-points, bands at 98 k-points): 22 s on 4 vCPUs (Intel Xeon).", "r²SCAN single point with density of states (8 atoms, 108 k-points, 864-point k-mesh for the density of states): 15 s on 4 vCPUs (Intel Xeon).", "r²SCAN+SOC single point with density of states (8 atoms, 108 k-points, 864-point k-mesh for the density of states): 10 s on 16 vCPUs (AMD EPYC).", "Together these used 35 vCPU-minutes."]}}